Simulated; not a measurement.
{"formula": "LaAu2Ge2", "space_group": "I4/mmm", "property": "relaxed structure and ground state", "method": {"name": "HSEsol", "program": "dft", "in_general": "The crystal is relaxed with density functional theory in a plane-wave PAW code, using HSEsol, a hybrid of PBEsol with a quarter of exact exchange at short range, with spin. DFT starts from a learned potential's guess (PET-MAD or PET-OMat) where that lies near the starting structure, and from the starting structure too where the guess goes far. A few collinear magnetic orders are tried wherever a moment survives, and the relaxation keeps the starting symmetry unless such an order lowers it. All this is at 0 K, for perfectly ordered crystals, without zero-point energy, spin–orbit coupling, a Hubbard U or long-range dispersion forces. Here r²SCAN relaxes each crystal first and searches its magnetic orders. HSEsol then relaxes it again on a coarser k-mesh, and its energy is corrected to the usual mesh by the change that r²SCAN shows between the two. In HSE06, where we tested it, that leaves an error of about 2 meV per atom in an insulator, and up to 20 in a metal. Where both functionals give a crystal no moments and a gap of over 0.15 eV, and r²SCAN shows that the coarser mesh displaces its structure, that is corrected in the same way.", "caveats": ["HSEsol keeps HSE06's screening length, which HSE06's authors chose partly by its agreement with 13 solids' measured band gaps."]}, "notes": ["HSEsol began from r²SCAN's result, and ran on a coarser k-mesh. Its energy is corrected to the usual mesh by the change that r²SCAN shows between the two, which in a metal leaves it uncertain by 5 to 20 meV per atom."], "values": {"volume_Å3_per_atom": 20.31, "density_g_per_cm3": 11.09, "formation_energy_eV_per_atom": -0.686, "band_gap_eV": 0.0, "magnetic_order": "none"}, "structure": {"cell": {"a": 4.43, "c": 10.345}, "sites": [["La", "2a", 0, 0, 0], ["Au", "4d", 0, 0.5, 0.25], ["Ge", "4e", 0, 0, 0.3814]], "relaxed_in": "HSEsol", "starting_structure": "a calculated one from the Alexandria database", "before_relaxation": {"space_group": "I4/mmm", "cell": {"a": 4.516, "c": 10.514}, "sites": [["La", "2a", 0, 0, 0], ["Au", "4d", 0, 0.5, 0.25], ["Ge", "4e", 0, 0, 0.3815]]}}, "notes_on_the_results": {"notes": ["Relaxed LaAu₂Ge₂: space group I4/mmm, 5 atoms in the primitive cell, 20.31 Å³ per atom, 11.09 g/cm³", "Neighbours: La has 8 Ge at 3.36 Å and 8 Au at 3.41 Å [2 more Ge at 3.95 Å]. Au has 4 Ge at 2.60 Å, 4 Au at 3.13 Å and 4 La at 3.41 Å. Ge has 1 Ge at 2.45 Å, 4 Au at 2.60 Å and 4 La at 3.36 Å [1 more La at 3.95 Å].", "Formation energy: −0.686 eV per atom, from double hcp La (space group P6_3/mmc), fcc Au (space group Fm-3m) and Ge (space group Fd-3m).", "Magnetism: no moments. No lower state with moments came from a search in r²SCAN.", "r²SCAN had relaxed the crystal to 20.96 Å³ per atom.", "Band gap (HSEsol): none, so it is a metal."]}, "run_times": {"this_calculation": ["The learned potential PET-MAD, first guess at the structure, which DFT may not use (5 atoms): 12 s on 4 vCPUs (Intel Xeon).", "r²SCAN single point, 7 runs (5 atoms): from 4 s (147 k-points) to 8 s (864 k-points) on 4 vCPUs (AMD EPYC), summing to 43 s.", "r²SCAN relaxation (5 atoms, 400 k-points, 5 steps): 10 s on 4 vCPUs (AMD EPYC).", "HSEsol relaxation (5 atoms, 147 k-points, 5 steps): 37 min on 16 vCPUs (AMD EPYC).", "Together these used 10 vCPU-hours."]}}